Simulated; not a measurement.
{"formula": "MgTi5Rh6", "space_group": "Immm", "property": "optical response and colour of a metal", "method": {"name": "r²SCAN", "program": "dft", "known_error": "In our tests on 21 metals, its reflectance near 633 nm missed the measured one by 4 percentage points in the median, but by 19 to 28 in copper, TiN and AuAl₂, and in an earlier test by 38 in VN."}, "notes": ["The spectrum is that of independent particles, without local fields or spin–orbit coupling. The free electrons' damping isn't calculated, but taken as 0.1 eV. The transitions between bands are smeared by 0.1 eV, and their lifetimes, which would smooth peaks and dips, are left out.", "A reflectance is a flat surface's at normal incidence, and the colour is that of its mirror reflection in daylight. They and ε are means over polarisations. The film is free-standing and has that mean ε, and the sunlight is AM1.5G. The sphere is far smaller than the wavelength, and a value for a range is a mean over photon energy. The dip is the lowest clear local minimum from 390 to 750 nm, and its place is only rough.", "The lowest plasmon is taken as the first energy at which ε₁ rises through zero with an ε₂ under 2, or under 5 if that zero is sharp. The strongest peak of energy loss can lie far higher. Over 8 eV ε₁ often grazes zero, so the plasmon can be many eV wide, and another zero could have counted. Its energy hasn't been tested against measurement."], "structure": {"cell": {"a": 4.417, "b": 6.024, "c": 13.289}, "sites": [["Mg", "2a", 0, 0, 0], ["Ti", "2d", 0.5, 0, 0.5], ["Ti", "4i", 0, 0, 0.3357], ["Ti", "4j", 0.5, 0, 0.1643], ["Rh", "4h", 0, 0.2433, 0.5], ["Rh", "8l", 0, 0.2528, 0.1715]], "relaxed_in": "r²SCAN", "starting_structure": "a calculated one from the Alexandria database"}, "values": {"unscreened_plasma_energy_of_free_electrons_eV": 3.54, "least_unscreened_plasma_energy_over_polarisations_eV": 2.93, "polarisation_of_plasmon_and_onset": "along a", "lowest_plasmon_eV": 10.62, "interband_onset_eV": null, "reflectance_percent": {"450 nm": 47, "550 nm": 45, "633 nm": 43, "650 nm": 44}, "permittivity_at_633_nm": {"ε1": 6.6, "ε2": 15}, "dip_in_reflectance": {"wavelength_nm": 610, "reflectance_percent": 43}, "interband_ε2": {"0.5 eV": 67, "0.75 eV": 33, "1 eV": 24, "1.25 eV": 19, "1.5 eV": 18, "2 eV": 15, "3 eV": 23, "5 eV": 12}, "colour_CIELAB": {"L*": 73, "a*": 0, "b*": -3, "C*": 3}, "sunlight_absorbed_by_an_opaque_piece_percent": 45, "daylight_through_a_10_nm_film_percent": 27, "width_of_hyperbolic_range_eV": 0.0, "absorption_of_a_small_sphere_in_water_um2_per_um3": {"400 to 700 nm": 9.5, "700 to 1350 nm": 7.1}, "mean_interband_ε2_from_800_to_2500_nm": 28}, "ground_state": {"method": "r²SCAN", "program": "dft", "energy_above_hull_meV_per_atom": 28, "magnetic_order": "none"}, "notes_on_the_results": {"notes": ["The free electrons' plasma energy is 3.54 eV (4.0 along a, 2.9 along b and 3.6 along c). The plasmon is given for light polarised along a, where the crystal conducts best. That polarisation's ε₁ first rises through zero at 1.43 eV, but with an ε₂ of 14 that is too damped to count as a plasmon. The lowest zero that is sharp, or has little loss, is the plasmon at 10.62 eV.", "Up to 8 eV, the mean ε₂ of the transitions between bands has a local peak of 26 at 3.2 eV. For light polarised along a, the ε₂ of the transitions between bands is already over 1 at 0.3 eV, the lowest energy that is looked at, so no onset is given. A clear window, in which it stays under 1 just above the plasmon, is looked for only where the plasmon lies under 5 eV.", "At 633 nm, depending on the polarisation, it reflects 41% along a, 49% along b and 41% along c, a contrast of 8 points.", "The absorption of a small sphere of it in water has no strong, clear peak between 0.5 and 5 eV, but rises to 40 μm² per μm³ by 5 eV. The sphere's plasmon needs ε₁ near −3.5 and a small ε₂.", "From 1.22 eV to 1.53 eV, ε₁ is negative for one polarisation and positive for another, and that is the widest of several such stretches. But to count as hyperbolic it has to be larger in size than ε₂ in both, and no such range is 0.05 eV wide. Within that stretch it comes nearest at 1.43 eV, where ε is 0.10 + 14i along a, 3.7 + 25i along b and −2.3 + 15i along c."]}, "run_times": {"this_property": ["r²SCAN single point with independent-particle optics (12 atoms, 320 k-points, 160-point k-mesh for the optics, 198 bands, k·p interpolation between the k-points): 2.5 min on 4 vCPUs (AMD EPYC)."]}}